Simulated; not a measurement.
{"formula": "Rb2Ca(SeO3)2", "space_group": "R-3m", "property": "refractive index and optical absorption", "method": {"name": "r²SCAN+rVV10 by independent particles, moved to HSE06's gap, without excitons, local fields, phonons or spin–orbit coupling", "program": "dft", "known_error": "In our tests on 54 crystals with direct gaps over 1.2 eV, it missed the refractive index measured below the gap by 3% on average, while Abbe numbers were about a quarter too high, and absorption near the edge was often only half the measured."}, "notes": ["Local fields would lower the index and the absorption most for light polarised perpendicular to its layers. In our tests on four layered semiconductors, that index less the one within the layers was 0.2 to 0.6 too high, so a large birefringence may be half the real one, and a small one many times too small or of the wrong sign.", "Coordinates of k are in the reciprocal axes of the conventional cell.", "The remaining notes are on the crystal's structure and ground state.", "The gap in r²SCAN+rVV10 is typically 20 to 30% too narrow, by our tests."], "caution": "The crystal's structure or ground state is in some doubt; see the notes after the results.", "values": {"refractive_index_at_long_wavelengths": 1.59, "electronic_permittivity": 2.53, "refractive_index_at_589_nm": 1.61, "refractive_index_at_589_nm_by_polarisation": {"across c": 1.65, "along c": 1.53}, "birefringence_at_long_wavelengths": 0.114, "birefringence_at_589_nm": 0.123, "abbe_number": 40, "onset_of_direct_absorption_at_1_per_μm_eV": 5.72, "onset_above_band_gap_eV": 0.67, "onset_of_direct_absorption_at_10_per_μm_eV": 5.92, "direct_absorption_at_589_nm_per_μm": 0, "efficiency_of_an_ideal_solar_cell_0.5_μm_thick_by_direct_absorption_percent": 0.0}, "structure": {"cell": {"a": 6.003, "c": 23.953}, "sites": [["Rb", "6c", 0, 0, 0.2759], ["Ca", "3a", 0, 0, 0], ["Se", "6c", 0, 0, 0.4179], ["O", "18h", 0.147, 0.853, 0.6127]], "relaxed_in": "r²SCAN+rVV10", "starting_structure": "a calculated one from the Alexandria database"}, "ground_state": {"method": "r²SCAN+rVV10", "program": "dft", "energy_above_hull_meV_per_atom": 74, "magnetic_order": "none"}, "notes_on_the_results": {"notes": ["Every transition is moved up by 0.90 eV, which makes the least direct gap 5.29 eV, as in HSE06. The band gap in HSE06 is 5.06 eV, and without phonons nothing is absorbed between the two.", "The transition across r²SCAN+rVV10's least direct gap, at a point near k = (0.05, 0.2, 0.06), is weak: its Kane energy 2|p|²/m is 0.02 eV, as a mean over polarisations (0.01 across c and 0.06 along c). The first transition at that point whose mean Kane energy is 1 eV or more lies 1.58 eV higher.", "Direct absorption that is under 1 per μm, but can still matter in a thick piece, begins at the least direct gap of 5.29 eV.", "The polarisations' onsets lie close together: their spread, from where one reaches 1 per μm to where all do, is 0.01 eV.", "Up to 12 eV, the mean ε₂, smoothed by 0.1 eV, has peaks of 1.1 at 6.1 eV, 2.2 at 7.1 eV and 3.3 at 8.8 eV.", "The onsets share the error of HSE06's gap. In our tests on crystals other than halides to which it gave 4 to 6 eV, HSE06 missed 14 measured band gaps by 0.4 eV on average, nearly always too narrow, and 28 edges of absorption by as much, either way.", "The remaining notes are on the crystal's structure and ground state.", "The crystal lies 74 meV per atom above another structure of this formula, one from our own calculations in space group R-3m too but with its atoms arranged differently."]}, "run_times": {"this_property": ["HSE06 single point with band energies (11 atoms, 25 k-points, bands at 4 k-points): 12 s on 16 vCPUs (Intel Xeon).", "r²SCAN+rVV10 single point with independent-particle optics (11 atoms, 108 k-points, 100 bands, k·p interpolation between the k-points): 49 s on 4 vCPUs (Intel Xeon).", "r²SCAN+rVV10 single point with independent-particle optics (11 atoms, 108 k-points, 1 k-point for the optics, 30 empty bands): 29 s on 4 vCPUs (Intel Xeon).", "Together these used 8.4 vCPU-minutes."]}}